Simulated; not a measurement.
{"formula": "La3MgIn", "space_group": "Cmcm", "property": "orbital make-up of the electronic states", "method": {"name": "r²SCAN, with Löwdin's projections of the states", "program": "our DFT code", "known_error": "In our tests on 61 crystals, our DFT code and VASP agreed within 0.05 eV on a centre and 1 point on a share nine times in ten, but another choice of orbitals often changes a share by 10 to 60% of itself, and typically moves a centre by 0.1 eV, or by 0.3 for an early metal's d and 0.7 for a metal's p."}, "notes": ["Our DFT code projects the states on free atoms' orbitals, made orthogonal by Löwdin's method, and our own script averages over energy, so counts and shares are approximate.", "A shell's centre is the mean energy of the middle 80% of its filled states, over all its element's atoms, and its marks are the means around their 10% and 90% points. Its count includes its share of the bonds, so a formally empty shell has one too.", "Energies are from the Fermi level, and states are counted down to −12 eV, or −17 for La 5d, In 5s and In 5p. A shell may have gaps between its marks, so its centre is a mean and needn't be a level. Weight in a distant band can pull a mark far out, and the centre too.", "Densities of states are of both spins, and are converged to about 5%, except beside narrow peaks and in dips. Those at the Fermi level are averaged over about 0.1 eV, so beside a steep edge they take in its tail.", "The rest of the states lies in shells that aren't named, such as most elements' outer s, or in no orbital, as between the atoms. Most metals' empty p shells aren't projected on, so their neighbours' counts and shares take in part of that weight.", "The d shell of La is wide enough to take in part of the neighbours' states, so its weight in the filled states and at the Fermi level can be too high.", "The f shell of La is empty in the free atom, so its count is mixed in from other states, and its weight in the filled states and at the Fermi level depends much on the projection.", "These states are calculated without spin–orbit coupling, which would split In 5p.", "The remaining notes are on the crystal's structure and ground state.", "r²SCAN can give a metal moments that are too large, or that the real one lacks, and can choose the wrong order."], "caution": "The crystal's structure or ground state is in some doubt; see the notes after the results.", "structure": {"cell": {"a": 5.657, "b": 20.499, "c": 5.651}, "sites": [["La", "4c", 0, 0.0613, 0.25], ["La", "4c", 0, 0.2497, 0.25], ["La", "4c", 0, 0.4386, 0.25], ["Mg", "4c", 0, 0.6544, 0.25], ["In", "4c", 0, 0.8441, 0.25]], "relaxed_in": "r²SCAN", "starting_structure": "a calculated one from the Alexandria database"}, "values": {"filled_shells": {"La 5d": {"electrons_per_atom": 2.4, "centre_eV": -1.19, "lower_mark_eV": -3.4, "upper_mark_eV": -0.2}, "La 4f": {"electrons_per_atom": 0.1, "centre_eV": -0.74, "lower_mark_eV": -2.0, "upper_mark_eV": -0.1}, "In 5s": {"electrons_per_atom": 1.2, "centre_eV": -5.34, "lower_mark_eV": -5.8, "upper_mark_eV": -4.2}, "In 5p": {"electrons_per_atom": 2.3, "centre_eV": -1.39, "lower_mark_eV": -2.9, "upper_mark_eV": -0.4}}, "states_at_the_fermi_level_per_eV_per_atom": 0.72, "mean_states_per_eV_per_atom_in_ranges_from_the_fermi_level": {"−1.5 to 0 eV": 0.97, "−0.3 to 0 eV": 1.0, "0 to 0.3 eV": 0.63, "0 to 1.5 eV": 1.32}, "shares_at_the_fermi_level_percent": {"La 5d": 69, "In 5p": 9, "La 4f": 7, "In 5s": 1, "the rest": 14}, "states_at_the_fermi_level_per_eV_per_atom_of_its_element": {"La 5d": 0.83, "La 4f": 0.089, "In 5s": 0.019, "In 5p": 0.33}}, "ground_state": {"method": "r²SCAN", "program": "our DFT code", "energy_above_hull_meV_per_atom": 28, "magnetic_order": "antiferromagnetic", "kind_of_order_is_decided_in_this_method": false}, "notes_on_the_results": {"notes": ["Within 1.5 eV of the Fermi level the density of states, per eV and atom and averaged over about 0.1 eV, is highest (2.39) at the upper end of that range. Within 1.5 eV of the Fermi level it is lowest (0.61) at +0.20 eV.", "The remaining notes are on the crystal's structure and ground state.", "The magnetic order is undecided, since the lowest states are too close to rank with confidence.", "In its magnetic order, a distortion strains the crystal by up to 0.2%, which is averaged out in the structure that is given."]}, "run_times": {"this_property": ["Our DFT code, r²SCAN single point with density of states, 2 runs (20 atoms, 100 k-points, 567-point k-mesh for the density of states, spin-polarised): 5.4 to 18 min each on 16 vCPUs (AMD EPYC)."]}}